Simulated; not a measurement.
{"formula": "Be2(BO3)(OH)·H2O", "space_group": "P1", "property": "second-order optical susceptibility", "method": {"name": "r²SCAN perturbation theory to third order, for the electrons at low frequency with the ions held, on the structure from r²SCAN+rVV10", "program": "The DFT code, with our own scripts for the figures over directions", "known_error": "In our tests on 17 crystals with gaps over 1.5 eV in r²SCAN, a main entry was typically 15% from the one measured with infrared light and at worst 3 times it, in NaNO₂, and small entries were far rougher."}, "notes": ["The response has local fields but no excitons, and keeps r²SCAN's own gap, which is about 6.2 eV on its k-mesh, though a mesh can miss the band edges.", "d is half of χ⁽²⁾, in Voigt's notation with x along a and y in the plane of a and b. Symmetry, and Kleinman's at low frequency, gives the entries that aren't listed, and all change sign in the inverted crystal.", "A powder's d is Kurtz and Perry's root mean square over orientations, which ignores phase matching. The largest d is a size, without its sign.", "Miller's ratio is the powder's d over the cube of the mean linear susceptibility.", "The groups that contain hydrogen are held in one orientation here. In a real crystal such groups often turn or are disordered, which can average their share of the effect away.", "A direction in square brackets is a lattice vector's.", "The remaining notes are on the crystal's structure and ground state.", "The gap in r²SCAN+rVV10 is typically 20 to 30% too narrow, by our tests."], "values": {"powder_d_pm_per_V": 0.65, "largest_d_with_pump_and_harmonic_polarised_alike_pm_per_V": 1.33, "light_polarised_for_that_d": "along [110]", "d_pm_per_V": {"d12": -0.68, "d11": 0.64, "d22": -0.63, "d16": -0.36, "d31": -0.32, "d32": 0.08, "d23": -0.06, "d33": 0.05, "d13": 0.01, "d14": 0.01}, "refractive_indices_for_light_polarised": {"at θ = 4° from z and φ = −84° from x": 1.486, "at θ = 86° from z and φ = 89° from x": 1.573, "along a": 1.604}, "miller_ratio_pm_per_V": 0.227}, "measured": ["Measured on Be2(BO3)(OH)(H2O) (berborite): refractive index 1.58 (at 589 nm, in the basal plane).", "Measured on Be2BH3O5 (P3c1): refractive index 1.5817 (at 589 nm, in the basal plane)."], "structure": {"cell": {"a": 4.413, "b": 4.427, "c": 5.241, "alpha": 91.36, "beta": 91.08, "gamma": 119.84}, "sites": [["Be", "1a", 0, 0, 0], ["Be", "1a", 0.3391, 0.678, 0.2064], ["H", "1a", 0.1253, 0.8639, 0.6099], ["H", "1a", 0.2359, 0.4684, 0.583], ["H", "1a", 0.7478, 0.8681, 0.6072], ["B", "1a", 0.6704, 0.3404, 0.0981], ["O", "1a", 0.3456, 0.6987, 0.5123], ["O", "1a", 0.3617, 0.0321, 0.1011], ["O", "1a", 0.6708, 0.6499, 0.101], ["O", "1a", 0.9797, 0.3398, 0.0917], ["O", "1a", 0.9941, 0.9798, 0.6845]], "relaxed_in": "r²SCAN+rVV10", "starting_structure": "a calculated one from the Open Quantum Materials Database"}, "ground_state": {"method": "r²SCAN+rVV10", "program": "dft", "energy_above_hull_meV_per_atom": 0, "magnetic_order": "none"}, "run_times": {"this_property": ["r²SCAN DFPT Raman tensors and χ⁽²⁾ with their ground state (11 atoms, 48 k-points, 100-point k-mesh for the density and further k-points of its own for the field's response): 24 s on 16 vCPUs (AMD EPYC)."]}}